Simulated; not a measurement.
{"formula": "AgZnF6", "space_group": "P-31c", "property": "band gap", "method": {"name": "HSE06, without phonons or spin–orbit coupling", "program": "dft", "known_error": "We have no test on such magnets, and in our tests on 44 magnetic insulators of 3d metals HSE06 missed the measured gap by 0.7 eV on average."}, "notes": ["Whether the gap is direct is judged in the zone of the magnetic cell, which is twice as large as the crystal's primitive cell and folds its bands.", "The remaining notes are on the crystal's structure and ground state.", "r²SCAN can choose the wrong magnetic order, or give one to a crystal that really has none."], "caution": "The crystal's structure or ground state is in some doubt; see the notes after the results.", "values": {"band_gap_eV": 1.56, "gap_type": "indirect", "least_direct_gap_eV": 1.67, "sizes_of_the_largest_moments_within_atomic_spheres_μB": {"Ag": 0.4, "F": 0.2}}, "structure": {"cell": {"a": 4.95, "c": 9.388}, "sites": [["Ag", "2b", 0, 0, 0], ["Zn", "2c", "1/3", "2/3", 0.25], ["F", "12i", 0.0171, 0.3345, 0.1249]], "relaxed_in": "r²SCAN", "starting_structure": "a calculated one from the Alexandria database"}, "ground_state": {"method": "r²SCAN", "program": "dft", "energy_above_hull_meV_per_atom": 7, "band_gap_eV": 0.35, "magnetic_order": "antiferromagnetic"}, "notes_on_the_results": {"notes": ["The remaining notes are on the crystal's structure and ground state.", "In its magnetic order, a distortion strains the crystal by up to 1.2% and shifts atoms by up to 0.09 Å, which is averaged out in the structure that is given."]}, "run_times": {"this_property": ["HSE06 single point with band energies (32 atoms, 20 k-points, bands at 9 k-points, spin-polarised): 82 s on 16 vCPUs (AMD EPYC)."]}}